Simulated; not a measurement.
{"formula": "Cu3InSe4", "space_group": "I-42m", "property": "relaxed structure and formation energy", "method": {"name": "r²SCAN", "program": "dft", "known_error": "On compounds other than oxides and halides in our tests, it missed measured formation enthalpies by 0.06 eV per atom and volumes by 1.6% on average. Its competing phases and elements may have used one too. Put on one zero, their energies agreed within 0.13 meV per atom in nine of ten, but about one magnetic run in fifty ended in another state."}, "notes": ["A learned potential took the relaxation's first steps, and DFT finished it. No distortion of lower symmetry was looked for, except any that an order of spins or orbitals brings, so the crystal may be unstable against one.", "The hull is built from a list of measured and predicted phases of these elements, in the same method. Most of those were relaxed by a learned potential and then loosely by DFT, which in a few left the potential's cell as it was.", "In our tests the cohesive energies of 22 transition metals missed by 0.4 eV per atom on average, and a compound carries its elements' errors in proportion.", "The states at the Fermi level are averaged over about 0.1 eV.", "A label such as Cu1 counts that element's sites, in the structure's order.", "The formation energy is relative to fcc Cu, tetragonal In and trigonal Se."], "structure": {"cell": {"a": 5.639, "c": 11.193}, "sites": [["Cu", "2a", 0, 0, 0], ["Cu", "4d", 0, 0.5, 0.25], ["In", "2b", 0, 0, 0.5], ["Se", "8i", 0.232, 0.232, 0.1335]], "relaxed_in": "r²SCAN", "before_relaxation": {"source": "a guess, made by putting other elements into another crystal's structure, and relaxing or resizing it with learned potentials", "space_group": "I-42m", "cell": {"a": 5.634, "c": 11.25}, "sites": [["Cu", "2a", 0, 0, 0], ["Cu", "4d", 0, 0.5, 0.25], ["In", "2b", 0, 0, 0.5], ["Se", "8i", 0.2321, 0.2321, 0.1332]]}}, "values": {"formation_energy_eV_per_atom": -0.385, "energy_above_hull_meV_per_atom": 2, "cohesive_energy_eV_per_atom": 3.41, "band_gap_eV": 0.0, "states_at_fermi_level_per_eV_per_atom": 0.72, "unenhanced_sommerfeld_coefficient_mJ_per_K2_per_mol_of_atoms": 1.7, "density_g_per_cm3": 5.8, "volume_Å3_per_atom": 22.24, "magnetic_order": "none", "dimensions_of_bonding": 3, "is_polar": false, "nearest_neighbours_Å": {"Cu–Se": 2.38, "In–Se": 2.61}, "neighbours": {"Cu1": "4 Se at 2.38 Å [CuSe₄ tetrahedron, angles 102 to 113°]", "Cu2": "4 Se at 2.39 Å [CuSe₄ tetrahedron, angles 107 to 114°]", "In": "4 Se at 2.61 Å [InSe₄ tetrahedron]", "Se": "3 Cu (1 at 2.38 and 2 at 2.39 Å) and 1 In at 2.61 Å"}, "shortest_distances_of_other_pairs_Å": {"Cu–Cu": 3.97, "Cu–In": 3.97}, "lowest_mixture_of_other_formulas": [{"formula": "Cu2InSe3", "space_group": "Cc", "share_of_atoms": 0.75, "formation_energy_eV_per_atom": -0.449, "structure_is_from": "OQMD"}, {"formula": "CuSe", "space_group": "P-3m1", "share_of_atoms": 0.25, "formation_energy_eV_per_atom": -0.203, "structure_is_from": "our own calculations"}], "energy_above_that_mixture_meV_per_atom": 2}, "notes_on_the_results": {"notes": ["Through its 4 Se, each Cu shares corners with 8 Cu (Cu–Se–Cu 113°) and 4 In. Through its 4 Se, In shares corners with 12 Cu.", "An estimate puts this formula's other structure higher. It rests on a stored DFT result in the DFT code's r²SCAN+rVV10, shifted by a fit to the scale of the DFT code's r²SCAN. Only the shift depends on a structure that a learned potential relaxed. The nearest is in space group Pmn2_1, and is estimated to lie about 10 meV per atom higher.", "The relaxed crystal is itself among the listed phases, one built by analogy with a form of CuZn₂InSe₄.", "No lower state came from starting with parallel or opposed spins."]}, "run_times": {"relaxation_and_ground_state": ["The learned potential PET-MAD, first guess at the structure, which DFT may not use (8 atoms): 15 s on 4 vCPUs (AMD EPYC).", "r²SCAN single point, 9 runs (8 atoms): from 13 s (256 k-points, light settings) to 33 s (600 k-points) on 4 vCPUs (AMD EPYC), summing to 3.3 min.", "r²SCAN single point, 3 runs (16 atoms, spin-polarised, light settings): from 20 s (100 k-points) to 23 s (128 k-points) on 16 vCPUs (AMD EPYC), summing to 64 s.", "r²SCAN relaxation (8 atoms, 200 k-points, 4 steps): 27 s on 4 vCPUs (AMD EPYC).", "r²SCAN single point with band energies (8 atoms, 245 k-points, bands at 114 k-points): 42 s on 4 vCPUs (AMD EPYC).", "Together these used 36 vCPU-minutes."]}}